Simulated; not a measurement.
{"formula": "Ba2Au3ZnSb4", "space_group": "P-4m2", "property": "orbital make-up of the electronic states", "method": {"name": "r²SCAN+rVV10, with Löwdin's projections of the states", "program": "our DFT code", "known_error": "In our tests on 61 crystals, our DFT code and VASP agreed within 0.05 eV on a centre and 1 point on a share nine times in ten, but another choice of orbitals often changes a share by 10 to 60% of itself, and typically moves a centre by 0.1 eV, or by 0.3 for an early metal's d and 0.7 for a metal's p."}, "notes": ["Our DFT code projects the states on free atoms' orbitals, made orthogonal by Löwdin's method, and our own script averages over energy, so counts and shares are approximate.", "A shell's centre is the mean energy of the middle 80% of its filled states, over all its element's atoms, and its marks are the means around their 10% and 90% points. Its count includes its share of the bonds, so a formally empty shell has one too.", "In our tests against measurement (in arXiv:1505.05245 and arXiv:2007.11150), r²SCAN put the d states of Zn and Cd 1.6 to 3.2 eV too high.", "Energies are from the Fermi level, and states are counted down to −12 eV, or −17 for Ba 5p, Zn 3d, Sb 5s and Sb 5p. A shell may have gaps between its marks, so its centre is a mean and needn't be a level. Weight in a distant band can pull a mark far out, and the centre too.", "Densities of states are of both spins, and are converged to about 5%, except beside narrow peaks and in dips. Those at the Fermi level are averaged over about 0.1 eV, so beside a steep edge they take in its tail.", "The rest of the states lies in shells that aren't named, such as most elements' outer s, or in no orbital, as between the atoms. Most metals' empty p shells aren't projected on, so their neighbours' counts and shares take in part of that weight.", "The empty d shell of Ba is projected on for the shares, and not for the counts.", "The d shell of Ba is wide enough to take in part of the neighbours' states, so its weight at the Fermi level can be too high.", "These states are calculated without spin–orbit coupling, which would split Au 5d, Ba 5p and Sb 5p."], "structure": {"cell": {"a": 4.89, "c": 10.997}, "sites": [["Ba", "2g", 0, 0.5, 0.2416], ["Au", "1a", 0, 0, 0], ["Au", "2g", 0, 0.5, 0.6292], ["Zn", "1b", 0.5, 0.5, 0], ["Sb", "1c", 0.5, 0.5, 0.5], ["Sb", "1d", 0, 0, 0.5], ["Sb", "2g", 0, 0.5, 0.8751]], "relaxed_in": "r²SCAN+rVV10", "starting_structure": "a calculated one from the Alexandria database"}, "values": {"filled_shells": {"Ba 5p": {"electrons_per_atom": 6.0, "centre_eV": -14.07, "lower_mark_eV": -14.2, "upper_mark_eV": -13.6}, "Au 5d": {"electrons_per_atom": 9.7, "centre_eV": -5.01, "lower_mark_eV": -6.0, "upper_mark_eV": -3.3}, "Zn 3d": {"electrons_per_atom": 10.0, "centre_eV": -7.75, "lower_mark_eV": -7.8, "upper_mark_eV": -7.7}, "Sb 5s": {"electrons_per_atom": 1.8, "centre_eV": -9.61, "lower_mark_eV": -11.2, "upper_mark_eV": -3.5}, "Sb 5p": {"electrons_per_atom": 4.0, "centre_eV": -3.28, "lower_mark_eV": -6.5, "upper_mark_eV": -0.7}}, "states_at_the_fermi_level_per_eV_per_atom": 0.21, "mean_states_per_eV_per_atom_in_ranges_from_the_fermi_level": {"−1.5 to 0 eV": 0.38, "−0.3 to 0 eV": 0.33, "0 to 0.3 eV": 0.21, "0 to 1.5 eV": 0.3}, "shares_at_the_fermi_level_percent": {"Sb 5p": 57, "Au 5d": 12, "Ba 5d": 11, "Sb 5s": 5, "the rest": 15}, "states_at_the_fermi_level_per_eV_per_atom_of_its_element": {"Ba 5d": 0.12, "Au 5d": 0.08, "Zn 3d": 0.005, "Sb 5s": 0.024, "Sb 5p": 0.3}}, "ground_state": {"method": "r²SCAN+rVV10", "program": "our DFT code", "energy_above_hull_meV_per_atom": 30, "magnetic_order": "none"}, "notes_on_the_results": {"notes": ["Within 1.5 eV of the Fermi level the density of states, per eV and atom and averaged over about 0.1 eV, is highest (0.72) at the upper end of that range. Within 1.5 eV of the Fermi level it is lowest (0.20) at +0.10 eV."]}, "run_times": {"this_property": ["Our DFT code, r²SCAN+rVV10 single point with density of states, 2 runs (10 atoms, 196 k-points, 1,176-point k-mesh for the density of states): 44 to 48 s each on 16 vCPUs (AMD EPYC).", "Of these, the runs added for the analysis of the shells (methods run: r²SCAN+rVV10) used 13 vCPU-minutes.", "Of these, the runs added for the analysis of the Fermi level (methods run: r²SCAN+rVV10) used 12 vCPU-minutes.", "A calculation may also rest on runs that weren't added for it."]}}